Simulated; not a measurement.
{"step": "CCHCCHCO* → CHCCHC* + CO*", "face": "Ru(0001)", "about": "Part of a network of reactions for the thermal atomic layer deposition of Ru on itself. The slab was cut from the crystal at rev-vdW-DF2's lattice (a = 2.711, c = 4.276 Å), and is 6.4 Å thick, with its lowest 50% of atoms held. In rev-vdW-DF2's tests of this slab with Cl, CO and an adatom, a finer k-mesh than the energies' moved an energy of adsorption by up to 0.01 eV (0.5%), a wider cell (where the site was the same) by 0.01 eV (0.6%), and more held layers by 0.07 eV (3.3%), where the percentages are of those energies' mean size.", "method": "Plane-wave PAW DFT in our DFT code. rev-vdW-DF2 made the structures and vibrations, from starts that learned potentials proposed, and r²SCAN+rVV10, optB88-vdW and RPBE are single points on those structures. optB88-vdW is close kin to rev-vdW-DF2, so their agreement shows little, and RPBE has no dispersion, so it binds large fragments too weakly. A star marks what is adsorbed. Each fragment is alone in its cell on a clean face, where a film that grows is crowded and rough. Energies are electronic, with no zero-point energy unless they say so. The slab is Ru64, with its lowest 32 atoms held, in a cell of 1.02 nm² by 22.5 Å, with a dipole correction. Its k-mesh is 2×2 shifted for structures and 3×3 shifted for energies, which are extrapolated from a Gaussian smearing of 0.2 eV. Each energy had a search for lower electronic states. rev-vdW-DF2's also tested for a magnet, and the other methods have spin only where it found one. Wavenumbers are with the slab held still, so by the reduced mass the stretch of a bond to one of its atoms is too low, by up to about half where that atom is much the lighter. Reactants and products are each at their lowest found, and apart, from runs that aren't among those timed here. Atoms count as bonded within 1.22 times the sum of their covalent radii plus 0.1 Å, and hollows of different stacking aren't told apart.", "search": "The learned potential PET-MAD began 18 scans and 40 guesses with the bonds half made, and refined the lowest, which it also tried at 24 other places. Another learned potential climbed from 32 copies of the lowest tops. DFT tried 2 of the lowest paths, and a lower one may exist. Moves between sites and conformers are taken to be faster than the step. One calculator jumped between all these structures, which is the likely cause of any warning on its trajectory's energy.", "known_errors": ["Against 15 barriers of small molecules on Ru, Rh, Ir and NiAl, derived from measurements (three are those of functionals that match molecular beams, one of them RPBE), the mean absolute error was 0.41 eV (46% of the mean size) in rev-vdW-DF2, 0.50 (55%) in r²SCAN+rVV10, 0.35 (39%) in optB88-vdW and 0.16 (18%) in RPBE. On average rev-vdW-DF2 put the 7 from the gas 0.56 eV (77%) too low, the 5 splittings on the surface 0.29 eV (31%) too low and the 3 recombinations 0.28 eV (22%) too high. In rev-vdW-DF2, 29 differences between them of over 0.2 eV (0.87 on average) were 58% off, and 86% had the right sign. So rev-vdW-DF2 missed our pass mark (0.2 eV and 25%, with differences under 50% off and 85% right in sign). RPBE met it. Trends between faces are barely tested. No measured case had a halogen, a precursor or a large ligand, or was on Mo or a silicide.", "A random 162 steps were searched again on PET-MAD alone, about three times as hard and from another seed. In rev-vdW-DF2 its top was over 0.1 eV lower (about 14% of a typical barrier) in 24, and that much higher in 11. Only 10 of the lower ones were converged saddles that lead to the products, and those were at most 0.5 eV lower.", "As a test of the program alone, VASP made r²SCAN+rVV10 single points on the same structures for 1099 steps of smaller fragments without spin. Its barriers differed from our DFT code's by a mean 0.004 eV (0.6% of their mean size), and by at most 0.03."], "outcome": "The top is a saddle that was converged on DFT's forces, with a negative curvature along its mode. DFT relaxations from its two sides gave the structures before and after it. Those could stop at 0.05 eV/Å, so either may be a shelf and no true minimum.", "top_above_the_reactants_eV": {"rev-vdW-DF2": 0.94, "r²SCAN+rVV10": 0.99, "optB88-vdW": 0.92, "RPBE": 0.68, "range": "0.31 eV, 35% of their mean size (0.07 eV without RPBE)"}, "reaction_energy_eV": {"rev-vdW-DF2": -0.39, "r²SCAN+rVV10": -0.45, "optB88-vdW": -0.43, "RPBE": -0.72, "range": "0.33 eV, 66% of their mean size (0.06 eV without RPBE)", "signs": "agree"}, "rates": {"about": "By transition-state theory, at kT/h over the highest in free energy of the top and the two sides, with no tunnelling, diffusion or count of equivalent paths. Where two fragments meet, a constant is per site, and is to be multiplied by both coverages. The adsorbate's atoms vibrate harmonically on a rigid slab, with imaginary modes and those under 50 cm⁻¹ raised to that, which understates the entropy of what is loosely bound.", "°C": [200, 300, 400], "forward": {"rev-vdW-DF2_zero_point_change_to_the_top_eV": -0.04, "rev-vdW-DF2_prefactor_over_the_top_at_300_°C_per_s": "4.1e+13", "log10_rate_constant_per_s": {"rev-vdW-DF2": [4.0, 5.7, 7.0], "r²SCAN+rVV10": [3.4, 5.3, 6.6], "optB88-vdW": [4.2, 5.9, 7.1], "RPBE": [6.7, 8.0, 8.9], "range": [3.3, 2.7, 2.3], "range_without_RPBE": [0.8, 0.6, 0.5]}}, "backward": {"rev-vdW-DF2_zero_point_change_to_the_top_eV": 0.0, "rev-vdW-DF2_prefactor_over_the_top_at_300_°C_per_s": "1.4e+12", "log10_rate_constant_per_s": {"rev-vdW-DF2": [-2.1, 0.4, 2.1], "r²SCAN+rVV10": [-3.2, -0.5, 1.3], "optB88-vdW": [-2.2, 0.3, 2.0], "RPBE": [-2.8, -0.2, 1.6], "range": [1.1, 0.9, 0.8], "range_without_RPBE": [1.1, 0.9, 0.8]}}}, "in_rev-vdW-DF2": {"apart": {"CCHCCHCO*": "C to 3 Ru (×2); C to 1 Ru (×2); C to 2 Ru; O to 1 Ru", "CHCCHC*": "C to 3 Ru; C to 1 Ru; C to 2 Ru (×2)", "CO*": "C to 1 Ru"}, "along_the_path": {"before": {"eV_against_the_top_on_the_structures_mesh": -0.63, "parting_C5–C7_Å": 1.46, "bonded": "C to 3 Ru; C to 1 Ru (×2); C to 2 Ru (×2); O to 1 Ru"}, "top": {"eV_against_the_top_on_the_structures_mesh": 0.0, "parting_C5–C7_Å": 1.57, "bonded": "C to 3 Ru; C to 1 Ru (×2); C to 2 Ru (×2)"}, "after": {"eV_against_the_top_on_the_structures_mesh": -1.29, "parting_C5–C7_Å": 2.89, "bonded": "C to 3 Ru (×2); C to 1 Ru; C to 2 Ru (×2)"}}, "at_the_top": {"bonds_to_the_slab_Å": {"C1–Ru(s)": [1.98, 2.01, 2.11], "C2–Ru(s)": [2.24], "C4–Ru(s)": [2.02, 2.24], "C5–Ru(s)": [2.19, 2.46], "C7–Ru(s)": [1.94]}, "own_bonds_Å": {"C1–C2": 1.44, "C2–H3": 1.1, "C2–C4": 1.41, "C4–C5": 1.44, "C5–H6": 1.1, "C5–C7": 1.57, "C7–O8": 1.2}, "bader_charge_e": -1.03, "bader_charges_e": {"C1": -0.5, "C2": -0.04, "H3": 0.08, "C4": -0.26, "C5": -0.19, "H6": 0.09, "C7": 0.85, "O8": -1.07}, "work_function_eV": {"clean": 5.3, "with_it": 5.13}, "d_band_centre_of_the_bonded_atoms_when_clean_eV": -1.46, "largest_move_of_a_slab_atom_Å": 0.21, "wavenumbers_cm-1": "150i 56 169 237 274 315 373 428 447 471 485 544 600 645 795 829 955 1120 1130 1237 1383 1733 3013 3031", "structure_Å": "C1 0.00 0.00 1.24; C2 -0.35 1.05 2.16; H3 0.25 1.34 3.02; C4 -1.47 1.80 1.72; C5 -2.01 3.10 2.00; H6 -2.90 3.24 2.63; C7 -1.01 4.30 2.10; O8 -0.53 4.83 3.06; Ru(s) 1.45 -0.69 0.09; Ru(s) 0.03 1.75 0.06; Ru(s) -1.44 -0.73 0.05; Ru(s) -2.70 1.68 0.11; Ru(s) -1.35 4.15 0.19"}}, "run_times": ["a search for a fragment's poses with the learned potential PET-MAD (72 atoms): 237 s on 16 vCPUs (AMD EPYC).", "a search for a step's saddles with the learned potential PET-MAD (72 atoms): 343 s on 16 vCPUs (AMD EPYC).", "rev-vdW-DF2 search for a saddle and its ends in our DFT code, with the learned potential PET-MAD choosing the steps (72 atoms): 534 s on 16 vCPUs (AMD EPYC).", "rev-vdW-DF2 relaxation of a slab in our DFT code (64 atoms): 29 s on 16 vCPUs (AMD EPYC).", "rev-vdW-DF2 single point on a slab in our DFT code, with a search for lower electronic states, 3 runs (64 to 72 atoms): 16 to 310 s each on 16 vCPUs (AMD EPYC).", "r²SCAN+rVV10 single point on a slab in our DFT code, with a search for lower electronic states, 2 runs (64 to 72 atoms): 129 to 130 s each on 16 vCPUs (AMD EPYC).", "optB88-vdW single point on a slab in our DFT code, with a search for lower electronic states, 2 runs (64 to 72 atoms): 32 to 35 s each on 16 vCPUs (AMD EPYC).", "RPBE single point on a slab in our DFT code, with a search for lower electronic states, 2 runs (64 to 72 atoms): 24 to 42 s each on 16 vCPUs (AMD EPYC).", "searches for saddles and their ends with a learned potential, and not DFT (72 atoms): 21 s on one shared H100.", "rev-vdW-DF2 force constants of an adsorbate by finite differences in our DFT code, 2 runs (72 atoms): 274 to 307 s each on 16 vCPUs (AMD EPYC)."]}